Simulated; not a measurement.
{"formula": "Nb2WFe", "space_group": "P4/mmm", "property": "relaxed structure and formation energy", "method": {"name": "r²SCAN", "program": "dft", "known_error": "On magnetic metals in our tests, it missed measured formation enthalpies by 0.08 eV per atom and volumes by 2% on average. Its competing phases and elements may have used any of our builds. Put on one zero, their energies agreed within 0.13 meV per atom in nine of ten, but about one magnetic run in fifty ended in another state."}, "notes": ["A learned potential took the relaxation's first steps, and DFT finished it. No distortion of lower symmetry was looked for, except any that an order of spins or orbitals brings, so the crystal may be unstable against one.", "The values with spin–orbit coupling rest on a further run, with no atom moved and the spins started along c. All the others leave it out.", "The hull is built from a list of measured and predicted phases of these elements, in the same method. Most of those were relaxed by a learned potential and then loosely by DFT, which in a few left the potential's cell as it was.", "In our tests the cohesive energies of 22 transition metals missed by 0.4 eV per atom on average, and a compound carries its elements' errors in proportion.", "The states at the Fermi level are averaged over about 0.1 eV.", "The formation energy is relative to bcc Nb, bcc W and ferromagnetic bcc Fe.", "r²SCAN puts the magnetic metals Cr, Fe and Co too low in energy beside many of their compounds, so one that has been made can seem unstable, most of all where that element is among its competing phases. In our tests, the formation energies of CoSb, Co₂P, Zr₂Co, HfCo₂, FeGe, FeSi and Cr₃Si lay about 0.1 to 0.2 eV per atom above measured ones, but those of Pt's alloys with Cr or Fe (CrPt₃, FePt, FePt₃ and Fe₃Pt) lay about as far below.", "r²SCAN can give a metal moments that are too large, or that the real one lacks, and can choose the wrong order."], "structure": {"cell": {"a": 3.197, "c": 6.223}, "sites": [["Nb", "2g", 0, 0, 0.2558], ["W", "1c", 0.5, 0.5, 0], ["Fe", "1d", 0.5, 0.5, 0.5]], "relaxed_in": "r²SCAN", "before_relaxation": {"source": "a calculated one from the Alexandria database", "space_group": "P4/mmm", "cell": {"a": 3.195, "c": 6.257}, "sites": [["Nb", "2g", 0, 0, 0.2572], ["W", "1c", 0.5, 0.5, 0], ["Fe", "1d", 0.5, 0.5, 0.5]]}}, "values": {"formation_energy_eV_per_atom": 0.033, "energy_above_hull_meV_per_atom": 77, "cohesive_energy_eV_per_atom": 6.34, "band_gap_eV": 0.0, "states_at_fermi_level_per_eV_per_atom": 0.71, "unenhanced_sommerfeld_coefficient_mJ_per_K2_per_mol_of_atoms": 1.68, "density_g_per_cm3": 11.11, "volume_Å3_per_atom": 15.9, "magnetic_order": "ferromagnetic", "kind_of_order_is_decided_in_this_method": true, "net_moment_μB_per_formula_unit": 1.23, "formation_energy_with_spin_orbit_eV_per_atom": 0.04, "band_gap_with_spin_orbit_eV": 0.0, "states_at_fermi_level_with_spin_orbit_per_eV_per_atom": 0.71, "dimensions_of_bonding": 3, "is_polar": false, "nearest_neighbours_Å": {"Nb–Fe": 2.72, "Nb–W": 2.76}, "neighbours": {"Nb": "4 Fe at 2.72 Å, 4 W at 2.76 Å and 6 Nb (1 at 3.04, 1 at 3.18 and 4 at 3.20 Å)", "W": "8 Nb at 2.76 Å, 2 Fe at 3.11 Å and 4 W at 3.20 Å", "Fe": "8 Nb at 2.72 Å, 2 W at 3.11 Å and 4 Fe at 3.20 Å"}, "lowest_mixture_of_other_formulas": [{"formula": "NbW", "space_group": "Fd-3m", "share_of_atoms": 0.5, "formation_energy_eV_per_atom": -0.058, "structure_is_from": "OQMD"}, {"formula": "Nb6Fe7", "space_group": "R-3m", "share_of_atoms": 0.464, "formation_energy_eV_per_atom": -0.033, "structure_is_from": "the Materials Project"}, {"formula": "Nb", "share_of_atoms": 0.036}], "energy_above_that_mixture_meV_per_atom": 77}, "notes_on_the_results": {"notes": ["Another structure of this formula, one built by analogy with a form of Nb₂WRu, in space group Fm-3m, lies 29 meV per atom above the crystal."]}, "run_times": {"relaxation_and_ground_state": ["The learned potential PET-OMat, first guess at the structure, which DFT may not use (4 atoms): 9 s on 4 vCPUs (AMD EPYC).", "r²SCAN single point, 4 runs (4 atoms, spin-polarised): from 4 s (150 k-points) to 12 s (432 k-points, light settings) on 4 vCPUs (AMD EPYC), summing to 31 s.", "r²SCAN relaxation (4 atoms, 576 k-points, spin-polarised, 6 steps): 9 s on 4 vCPUs (AMD EPYC).", "r²SCAN relaxation, 5 runs (spin-polarised): from 9 s (8 atoms, 288 k-points, 5 steps) to 23 s (16 atoms, 144 k-points, 4 steps) on 16 vCPUs, summing to 81 s.", "r²SCAN single point, 13 runs: from 5 s (4 atoms, 512 k-points, spin-polarised, light settings) to 29 s (16 atoms, 128 k-points, spin-polarised, light settings) on 4 vCPUs, summing to 2.3 min.", "r²SCAN single point (16 atoms, 900 k-points, spin-polarised): 47 s on 16 vCPUs (AMD EPYC).", "r²SCAN single point with band energies (4 atoms, 3,600 k-points, bands at 306 k-points, spin-polarised): 12 s on 16 vCPUs (AMD EPYC).", "r²SCAN single point with density of states (4 atoms, 2,250 k-points, spin-polarised): 26 s on 4 vCPUs (AMD EPYC).", "r²SCAN+SOC single point with density of states (4 atoms, 2,250 k-points): 27 s on 16 vCPUs (AMD EPYC).", "Together these used 59 vCPU-minutes."]}}